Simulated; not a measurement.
{"formula": "YCd4O(BO3)3", "space_group": "Cm", "property": "an insulator's gap by self-consistent GW, the same whatever the starting functional", "method": {"name": "QSGW, starting from the crystal as relaxed in r²SCAN", "program": "VASP 6.6.1; our DFT code", "as_run": ["QSGW, by VASP on top of our DFT code's G₀W₀, on the structure that r²SCAN relaxed in our DFT code, without spin–orbit coupling or phonons. Starting from HSE06, the levels and orbitals are iterated in both G and the screening."], "by_quantity": ["band gap, least direct gap: QSGW"], "in_general": "Quasiparticle self-consistent GW iterates the levels and orbitals until they reproduce themselves, so it doesn't depend on the starting functional. Its screening lacks the attraction between electrons and holes and is too weak, so its gaps were 0.55 eV wider than measured ones on average over 154 crystals (Großmann and colleagues, 2025). Spin–orbit coupling and phonons, which both narrow gaps, are left out. Our DFT code calculates the first step and VASP the further cycles. Our own scripts extrapolate the first step in plane waves and k-points, add the cycles' change, corrected for their coarse mesh, and interpolate onto denser bands."}, "notes": ["QSGW, by VASP on top of our DFT code's G₀W₀, on the structure that r²SCAN relaxed in our DFT code, without spin–orbit coupling or phonons. Starting from HSE06, the levels and orbitals are iterated in both G and the screening."], "values": {"band_gap_by_QSGW_in_eV": 5.8, "least_direct_gap_by_QSGW_in_eV": 5.97}, "structure": {"cell": {"a": 7.924, "b": 15.726, "c": 3.491, "beta": 99.99}, "sites": [["Y", "2a", 0.0006, 0, -0.0041], ["Cd", "4b", 0.1401, 0.3882, 0.3351], ["Cd", "4b", 0.2615, 0.184, 0.6337], ["B", "2a", 0.3693, 0, 0.7062], ["B", "4b", 0.4513, 0.3039, 0.0868], ["O", "2a", 0.195, 0, 0.5832], ["O", "2a", 0.8236, 0, 0.4231], ["O", "4b", 0.0879, 0.1417, 0.0681], ["O", "4b", 0.2901, 0.324, 0.8919], ["O", "4b", 0.4556, 0.0763, 0.7671], ["O", "4b", 0.476, 0.2323, 0.3129]], "relaxed_in": "r²SCAN", "starting_structure": "a measured one from the Crystallography Open Database"}, "notes_on_the_results": {"notes": ["Band gap by QSGW: 5.80 eV, indirect, from the zone-boundary point k = (0, 1, 0) to Γ. The least direct gap is 5.97 eV, at Γ. Here k is in the reciprocal axes of the conventional cell.", "Between the two edge states HSE06 gives a gap of 3.75 eV, one step of GW from it gives 4.84 and QSGW gives 5.80."], "on_the_method": {"caveats": ["The numerical error is about ±0.16 eV, its largest part from the cycles' k-mesh."], "uncertainty_of_the_calculation": {"band gap": "0.16 eV"}}}, "run_times": {"this_calculation": ["Our DFT code, G₀W₀@HSE06 quasiparticle energies with their ground state, 2 runs (18 atoms, 566 bands, 100 eV screening cutoff): 80 s (32 k-points) and 1.8 min (16 k-points) on 16 vCPUs.", "Our DFT code, G₀W₀@r²SCAN quasiparticle energies with their ground state, 3 runs (18 atoms, 3 k-points): from 13 s (566 bands, 100 eV screening cutoff) to 49 s (1,111 bands, 165 eV screening cutoff) on 4 vCPUs (Intel Xeon), summing to 88 s.", "Our DFT code, G₀W₀@r²SCAN quasiparticle energies with their ground state (18 atoms, 3 k-points, 2,119 bands, 260 eV screening cutoff): 39 s on 16 vCPUs (AMD EPYC).", "Our DFT code, r²SCAN single point with band energies, 2 runs (18 atoms, 48 k-points): 11 s (bands at 2 k-points) and 18 s (bands at 10 k-points) on 4 vCPUs."]}}